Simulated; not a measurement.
{"subject": "A step of wet etching: the Si–Si bond of SiH₂(OH)–Si(OH)₃, attacked in water by peracetic acid, as an oxidant, with 3 further water molecules", "context": "The cluster is a free molecule that stands for one site of silicon, with no lattice to hold it. The etchant is met in mixtures of HF, H₂O₂ and acetic acid. Clusters and etchants are crossed systematically, so this needn't be a workable etch, and one step's rate isn't a film's etch rate.", "cluster_smiles": "O[SiH2:1][Si:2](O)(O)O", "etchant_smiles": "[OH:3][O:4]C(C)=O", "numbered_atoms": "1 is the centre, 2 leaves it, and 3 or an atom like it attacks, and parts from 4. Protons on N, O, S and halogens are free to move, so the names are of the starting forms.", "total_charge": 0, "method": {"search": "A learned potential (OrbMol-v2), with a correction for the solvent that we fitted to DFT, searched at random for the complexes, intermediates and saddles, with protons passing directly or by way of the other molecules. It kept only paths on which the named etchant breaks the named bond, though a water may bind the centre too, and which leave the cluster's other bonds whole. So an attack by another of the molecules, on another bond or on a capping group may be faster. Most of that search ran on a quicker network that we taught to copy the potential, which then refined the lowest. All structures are closed shells, so no path by way of radicals, or of the solid's own electrons and holes, was searched.", "structures_and_vibrations": "B3LYP-D4 in PySCF, in a C-PCM continuum of water with SMD's radii (but at least 2 Å for metals), then converged the lowest candidates, followed each saddle downhill to both its ends by relaxations in short steps, and gave the vibrations, by differences of its forces. Its basis is def2-SVP on H to F, and def2-TZVP on heavier atoms without the main groups' f functions, with diffuse functions on N, chalcogens and halogens. Every structure, vibration and energy here is from DFT or beyond. ", "energies": "Final energies are single points by PySCF, in the def2-TZVPD basis with density fitting, in SMD's continuum of water at 25 °C, with SMD18's radii for Br and I and at least 2 Å for each metal. Elements past Kr have def2's scalar-relativistic core potentials, and there is no other relativity, no spin–orbit coupling and no counterpoise correction. The second continuum is C-PCM, with 1.2 times the van der Waals radii (1.32 Å for H, and at least 2.4 Å for metals) and no surface tensions. The values in a vacuum are on the same structures. There most ions with two or more negative charges don't bind their last electrons, which only the basis holds in. CCSD(T) is a composite estimate of its basis limit in a vacuum, with ωB97M-V's solvation energy added: Hartree–Fock in quadruple zeta, MP2's correlation extrapolated from triple and quadruple zeta (both by PySCF), and Psi4's DLPNO-CCSD(T) less its local MP2 in triple zeta, with its normal cut-offs, but for a tight one on pairs and looser ones on triples. The bases are jun-cc-pV(n+d)Z for H, B to F and Al to Cl, cc-pwCVnZ for the d block, and aug-cc-pwCVnZ less its highest diffuse shell for the heavier p block, with core potentials from Cu on. The d block's outer cores and the heavier p block's d shells are correlated, and other cores are frozen. On 14 small reactions of ours, the local approximation was 0.014 eV (0.6% of their mean size) from canonical CCSD(T) on average, and at most 0.04 eV (3%), and bound every complex a little too weakly.", "charges_and_bond_orders": "Charges, Wiberg's bond orders (both in intrinsic atomic orbitals) and frontier levels are ωB97M-V's in SMD. Atoms are numbered by their lines in that point's own structure, and angles are in degrees.", "free_energies": "A free energy adds to each method's energy the zero-point and thermal terms of a rigid rotor and harmonic oscillator, with Grimme's free-rotor entropy for soft modes, at 1 mol/L. Each state is the lowest arrangement that was found for it, with no symmetry number or entropy of conformers, so values are for one bond. Changes of conformer and of hydrogen bonds, the moves of protons away from an intermediate's centre or within the reactants' and products' complexes, and a metal's uptake of water are all taken to be fast.", "barriers_and_rates": "The barrier is the largest rise in free energy along the path, from the separate reactants, their complex, or any intermediate that is reached before that rise's top. B3LYP-D4, with estimated thermal terms, judges which minima off the path are so reached. But where such a minimum seemed deep enough to raise the barrier, and its way in lay within about 30 kJ/mol of that top, ωB97M-V at 25 °C settles it for all methods. Every method's barrier is along the path that is lowest by ωB97M-V, which needn't be its own lowest. Rates are Eyring's, with no tunnelling or recrossing. The continuum is that of pure water at 25 °C at every temperature, which is a rough stand-in for a hot or concentrated bath, and its own entropy is counted in the energy. Bringing molecules together costs a gas's entropy here, so a barrier from the separate reactants probably grows too fast with temperature, by roughly 15 kJ/mol in 100 K, and these rates give no reliable activation energy."}, "known_errors": "These calculations missed their check against measurements, in every method. On 31 measured rates of molecules in water, ωB97M-V's barriers are 13 kJ/mol (17%) off on average, which is over a hundredfold in rate. It orders 49 of 53 clearly different pairs of molecules' rates rightly, but its differences are about as far off as the measured ones are large. Against 19 etch rates of Si, Ge and their compounds, each taken as one site's barrier, it's 27 kJ/mol (30%) off, and orders only 16 of 21 clear pairs rightly, so it doesn't predict selectivities. Its 22 activation energies are 30 kJ/mol (51%) too low on average. No molecule tested an oxidation, fluoride's attack on Si, or any bond of Si or Ge but Si–O, and nothing tested HfO₂, ZrO₂, a low-k film or any III–V compound but AlN. For Si–Si and Si–H bonds, ωB97M-V's barriers are 4 kJ/mol (5%) off on average against five etch rates of silicon, in baths with no oxidant. In our oxidations by peroxides, ωB97M-V is on average 14 kJ/mol (about 12% of the barrier) above CCSD(T) at 100 highest saddles whose O–O is over 1.7 Å, by up to 49, but on average level with it at 292 shorter ones. So a barrier with a long O–O is probably too high, and its choice between two mechanisms with unlike O–O lengths is unreliable. The products' complex is the lowest oxidised form that was found, which may lie further steps beyond the last saddle. In our own tests, three new searches in place of the one, with an earlier and less thorough way of following them up, moved 102 barriers by 4 kJ/mol (6%) on average, 13 of them by over 10, and by at most 26. Converging and vibrating the structures again in a triple-zeta basis on every atom moved 21 smaller cases' barriers by 1.2 kJ/mol (1.4%) on average, and by at most 4. The forces leave out the grid's response. Adding it, on a finer grid, moved 34 structures' free energies by 0.3 kJ/mol on average (0.4% of a typical barrier), and by at most 3.", "separate_reactants": {"about": "The zero of every level is the cluster alone at 1 mol/L, and the etchant together with its waters at 1 mol/L, each in the continuum.", "cluster": {"centre": "Si2", "centre's_charge": 0.78, "centre's_neighbours": [{"atoms": "Si2–Si3", "group": "Si(O)(O)(O), which leaves", "length_ang": 2.342, "bond_order": 0.88, "charge": 1.54}, {"atoms": "Si2–O1", "group": "OH", "length_ang": 1.668, "bond_order": 0.75, "charge": -0.92, "hydrogen_bonds_accepted": 0, "angle_from_the_leaving_atom": 106}, {"atoms": "Si2–H8", "group": "H", "length_ang": 1.488, "bond_order": 0.9, "charge": -0.17, "angle_from_the_leaving_atom": 111}, {"atoms": "Si2–H9", "group": "H", "length_ang": 1.488, "bond_order": 0.9, "charge": -0.18, "angle_from_the_leaving_atom": 111}], "highest_filled_eV": -10.023, "lowest_empty_eV": 0.666}, "etchant_with_its_waters": {"molecules": "C₂H₄O₃ + 3 H₂O", "highest_filled_eV": -11.032}}, "mechanism": "oxidation in several steps", "lowest_path_found": [{"point": "the reactants' complex", "molecules": "Si₂H₆O₄ + C₂H₄O₃ + 3 H₂O", "free_energy_at_25_C_kJ_per_mol": {"ωB97M-V": 9.8, "PBE0-D3(BJ)": 3.9, "r²SCAN-D4": 2.4, "LC-ωPBE-D3(BJ)": 11.3, "ωB97M-V in C-PCM": 15.1}, "energy_without_thermal_terms_by_ωB97M-V_kJ_per_mol": -55.3, "centre": "Si2", "centre's_charge": 0.74, "centre's_neighbours": [{"atoms": "Si2–Si3", "group": "Si(O)(O)(O), which leaves", "length_ang": 2.361, "bond_order": 0.86, "charge": 1.52}, {"atoms": "Si2–O1", "group": "OH", "length_ang": 1.664, "bond_order": 0.75, "charge": -0.93, "hydrogen_bonds_accepted": 0, "angle_from_the_leaving_atom": 113}, {"atoms": "Si2–H16", "group": "H", "length_ang": 1.487, "bond_order": 0.92, "charge": -0.16, "angle_from_the_leaving_atom": 111}, {"atoms": "Si2–H17", "group": "H", "length_ang": 1.489, "bond_order": 0.89, "charge": -0.19, "angle_from_the_leaving_atom": 109}], "imaginary_modes_counted_as_real_per_cm": ["12i"]}, {"point": "saddle 1", "what": "Between the two ends of its descents, Si3–O7 forms.", "unstable_mode_per_cm": "91i", "that_mode_mostly_changes": ["Si3–O7"], "free_energy_at_25_C_kJ_per_mol": {"ωB97M-V": 75.1, "PBE0-D3(BJ)": 70.6, "r²SCAN-D4": 61.5, "LC-ωPBE-D3(BJ)": 77.4, "ωB97M-V in C-PCM": 86.5}, "energy_without_thermal_terms_by_ωB97M-V_kJ_per_mol": 0.4, "centre": "Si2", "centre's_charge": 0.74, "centre's_neighbours": [{"atoms": "Si2–Si3", "group": "Si(O)(O)(O)(O), which leaves", "length_ang": 2.348, "bond_order": 0.86, "charge": 1.49}, {"atoms": "Si2–O1", "group": "OH", "length_ang": 1.691, "bond_order": 0.69, "charge": -0.86, "hydrogen_bonds_accepted": 1, "angle_from_the_leaving_atom": 115}, {"atoms": "Si2–H16", "group": "H", "length_ang": 1.489, "bond_order": 0.92, "charge": -0.16, "angle_from_the_leaving_atom": 111}, {"atoms": "Si2–H17", "group": "H", "length_ang": 1.484, "bond_order": 0.93, "charge": -0.15, "angle_from_the_leaving_atom": 111}], "other_changing_bonds": [{"atoms": "Si3–O7", "length_ang": 2.311, "bond_order": 0.21}]}, {"point": "intermediate 1", "what": "an intermediate with the bond whole", "molecules": "Si₂C₂H₉O₇⁻ + H₃O⁺ + 2 H₂O", "free_energy_at_25_C_kJ_per_mol": {"ωB97M-V": 63.9, "PBE0-D3(BJ)": 57.5, "r²SCAN-D4": 42.3, "LC-ωPBE-D3(BJ)": 70.3, "ωB97M-V in C-PCM": 73.4}, "energy_without_thermal_terms_by_ωB97M-V_kJ_per_mol": -15.7, "centre": "Si2", "centre's_charge": 0.72, "centre's_neighbours": [{"atoms": "Si2–Si3", "group": "Si(O)(O)(O)(O), which leaves", "length_ang": 2.38, "bond_order": 0.78, "charge": 1.51}, {"atoms": "Si2–O1", "group": "OH", "length_ang": 1.701, "bond_order": 0.68, "charge": -0.88, "hydrogen_bonds_accepted": 1, "angle_from_the_leaving_atom": 105}, {"atoms": "Si2–H16", "group": "H", "length_ang": 1.49, "bond_order": 0.91, "charge": -0.17, "angle_from_the_leaving_atom": 117}, {"atoms": "Si2–H17", "group": "H", "length_ang": 1.49, "bond_order": 0.9, "charge": -0.18, "angle_from_the_leaving_atom": 115}]}, {"point": "saddle 2", "what": "Between the two ends of its descents, Si2–O7 forms, Si2–Si3 breaks and O7–O8 breaks.", "unstable_mode_per_cm": "177i", "that_mode_mostly_changes": ["Si2–O7", "O7–O8"], "free_energy_at_25_C_kJ_per_mol": {"ωB97M-V": 66.9, "PBE0-D3(BJ)": 57.1, "r²SCAN-D4": 35.4, "LC-ωPBE-D3(BJ)": 77.8, "ωB97M-V in C-PCM": 75.3}, "energy_without_thermal_terms_by_ωB97M-V_kJ_per_mol": -11.2, "centre": "Si2", "centre's_charge": 0.73, "centre's_neighbours": [{"atoms": "Si2–Si3", "group": "Si(O)(O)(O)(O), which leaves", "length_ang": 2.404, "bond_order": 0.73, "charge": 1.54}, {"atoms": "Si2–O1", "group": "OH", "length_ang": 1.7, "bond_order": 0.68, "charge": -0.88, "hydrogen_bonds_accepted": 1, "angle_from_the_leaving_atom": 106}, {"atoms": "Si2–O7", "group": "O(O)(Si)", "length_ang": 2.414, "bond_order": 0.15, "charge": -0.55, "hydrogen_bonds_accepted": 0, "angle_from_the_leaving_atom": 44}, {"atoms": "Si2–H16", "group": "H", "length_ang": 1.489, "bond_order": 0.91, "charge": -0.17, "angle_from_the_leaving_atom": 118}, {"atoms": "Si2–H17", "group": "H", "length_ang": 1.492, "bond_order": 0.9, "charge": -0.18, "angle_from_the_leaving_atom": 114}], "other_changing_bonds": [{"atoms": "O7–O8", "length_ang": 1.519, "bond_order": 0.83}]}, {"point": "the products' complex", "molecules": "Si₂H₆O₅ + C₂H₄O₂ + 3 H₂O", "free_energy_at_25_C_kJ_per_mol": {"ωB97M-V": -580.1, "PBE0-D3(BJ)": -561.7, "r²SCAN-D4": -572.8, "LC-ωPBE-D3(BJ)": -567.7, "ωB97M-V in C-PCM": -584.3}, "energy_without_thermal_terms_by_ωB97M-V_kJ_per_mol": -653.4, "centre": "Si2", "centre's_charge": 1.39, "centre's_neighbours": [{"atoms": "Si2–Si3", "group": "Si(O)(O)(O)(O), which leaves", "length_ang": 3.146, "bond_order": 0, "charge": 1.94}, {"atoms": "Si2–O1", "group": "OH", "length_ang": 1.647, "bond_order": 0.77, "charge": -0.91, "hydrogen_bonds_accepted": 1}, {"atoms": "Si2–O7", "group": "O(Si)", "length_ang": 1.641, "bond_order": 0.71, "charge": -1.02, "hydrogen_bonds_accepted": 0}, {"atoms": "Si2–H16", "group": "H", "length_ang": 1.478, "bond_order": 0.88, "charge": -0.2}, {"atoms": "Si2–H17", "group": "H", "length_ang": 1.476, "bond_order": 0.88, "charge": -0.2}]}], "barrier": {"at_25_C_kJ_per_mol": {"ωB97M-V": 75.1, "PBE0-D3(BJ)": 70.6, "r²SCAN-D4": 61.5, "LC-ωPBE-D3(BJ)": 77.8, "ωB97M-V in C-PCM": 86.5}, "range_over_the_methods_kJ_per_mol": 25.0, "that_range_as_percent_of_ωB97M-V's_barrier": 33, "by_ωB97M-V_it_runs": "from the separate reactants to saddle 1", "its_parts_by_ωB97M-V_kJ_per_mol": {"energy_in_a_vacuum": 4.7, "the_continuum": -4.3, "zero_point_energy": 12.8, "thermal_enthalpy": -6.5, "minus_T_times_entropy": 68.3}, "the_same_rise_by_the_structures'_B3LYP-D4_kJ_per_mol": 64.6}, "rates": [{"celsius": 25, "barrier_by_ωB97M-V_kJ_per_mol": 75.1, "log10_of_the_rate_per_second_with_1_mol_per_L_of_etchant": {"ωB97M-V": -0.4, "PBE0-D3(BJ)": 0.4, "r²SCAN-D4": 2.0, "LC-ωPBE-D3(BJ)": -0.8, "ωB97M-V in C-PCM": -2.4}, "log10_of_the_dilute_rate_constant_from_the_separate_reactants_by_ωB97M-V_L_per_mol_s": -0.4}, {"celsius": 80, "barrier_by_ωB97M-V_kJ_per_mol": 87.8, "log10_of_the_rate_per_second_with_1_mol_per_L_of_etchant": {"ωB97M-V": -0.1, "PBE0-D3(BJ)": 0.6, "r²SCAN-D4": 1.9, "LC-ωPBE-D3(BJ)": -0.6, "ωB97M-V in C-PCM": -1.8}}], "net_reaction": {"about": "That bond's reaction with the neutral reagent, between separate molecules in the continuum with no explicit water, each at 1 mol/L but for water, which is pure. The path's own products may differ from these, as by taking up water. Against eight measured equilibria, ωB97M-V's net reactions are 28 kJ/mol (109%) too favourable for the four in which HF replaces a borate's OH, and 6 (47%) off on average for the rest.", "smiles": "CC(=O)OO + O[SiH2][Si](O)(O)O >> CC(=O)O + O[SiH2]O[Si](O)(O)O", "free_energy_at_25_C_kJ_per_mol": {"ωB97M-V": -585.9, "PBE0-D3(BJ)": -558.0, "r²SCAN-D4": -567.7, "LC-ωPBE-D3(BJ)": -574.6, "CCSD(T)": -594.0, "ωB97M-V in C-PCM": -586.2}, "energy_without_thermal_terms_by_ωB97M-V_kJ_per_mol": -595.3}, "other_saddles_or_held_points": {"about": "These are the structures' own B3LYP-D4 energies, with no thermal terms, above the reactants' complex. None is on the paths above.", "list": [{"between": ["the products' complex", "an adduct"], "is_a_saddle": true, "energy_kJ_per_mol": 51.1, "changing_bonds_ang": ["O–Si 1.91", "Si–Si 2.46", "Si–O 2.90", "Si–O 2.37", "O–O 1.67"]}, {"between": ["the reactants' complex", "an adduct"], "is_a_saddle": true, "energy_kJ_per_mol": 72.5, "changing_bonds_ang": ["Si–O 3.06", "O–H 1.08", "O–H 1.39"]}]}, "starts_in_the_search": 6597, "series": ["SiH₂(OH) bound to a substituted Si, in which what changes is the group that leaves", "SiH₂(OH)–Si(OH)₃ with each etchant"], "structures_ang": {"the separate cluster": ["O -0.403 1.040 -2.103", "Si -0.522 1.294 -0.459", "Si 0.334 -0.631 0.563", "O 1.920 -0.912 0.215", "O 0.405 -0.505 2.205", "O -0.640 -1.862 0.066", "H -0.718 1.735 -2.702", "H -1.938 1.532 -0.065", "H 0.263 2.492 -0.055", "H 2.176 -1.027 -0.712", "H -0.420 -0.385 2.699", "H -0.454 -2.773 0.347"], "the reactants' complex": ["O -2.706 -0.865 -0.102", "Si -1.748 -0.685 -1.451", "Si -0.894 1.505 -1.671", "O -0.688 2.222 -0.199", "O 0.497 1.492 -2.538", "O -1.964 2.516 -2.420", "O 0.315 -0.175 2.938", "O 0.272 -1.480 2.356", "C 1.050 -1.606 1.264", "C 1.067 -3.021 0.781", "O 1.666 -0.678 0.774", "O 1.703 2.088 0.944", "O 2.313 -0.397 -1.928", "O -1.841 0.872 1.859", "H 1.714 1.117 1.086", "H -2.597 -1.043 -2.618", "H -0.619 -1.654 -1.417", "H 0.228 2.231 0.206", "H 1.188 0.804 -2.331", "H -2.333 2.241 -3.273", "H -0.528 0.244 2.571", "H 0.175 -3.572 1.107", "H 1.961 -3.506 1.207", "H 1.151 -3.024 -0.313", "H 1.681 2.477 1.832", "H -1.511 1.526 1.193", "H 2.175 -0.581 -0.974", "H 3.223 -0.069 -1.992", "H -2.476 -0.319 0.685", "H -2.473 1.343 2.425"], "saddle 1": ["O 0.443 1.847 -0.880", "Si 1.008 0.478 -1.695", "Si 0.933 -1.526 -0.474", "O -0.160 -2.706 -0.874", "O 2.326 -2.167 -1.176", "O 1.432 -1.544 1.130", "O -0.889 -0.561 0.568", "O -1.782 0.175 -0.282", "C -2.743 -0.561 -0.853", "C -3.678 0.286 -1.662", "O -2.825 -1.772 -0.720", "O 3.220 0.454 1.767", "O 1.398 2.244 1.548", "O -0.595 1.104 2.564", "H -0.505 1.804 -0.660", "H 0.251 0.347 -2.971", "H 2.408 0.844 -2.025", "H -1.087 -2.501 -0.638", "H 2.537 -3.093 -0.977", "H 0.760 -1.350 1.801", "H 2.183 1.582 1.635", "H -3.352 1.332 -1.706", "H -4.678 0.230 -1.203", "H -3.747 -0.135 -2.676", "H 2.686 -0.345 1.533", "H 3.909 0.514 1.086", "H 0.593 1.801 2.061", "H 1.108 2.200 0.583", "H -0.405 0.596 3.367", "H -0.748 0.423 1.829"], "intermediate 1": ["O -1.609 -1.508 -0.462", "Si -2.044 -0.156 -1.397", "Si -0.377 1.479 -0.932", "O -0.696 3.126 -0.958", "O 1.063 1.049 -0.154", "O 0.420 1.459 -2.494", "O -1.321 1.159 0.629", "O -0.733 1.380 1.958", "C -0.601 0.234 2.627", "C 0.020 0.448 3.976", "O -0.935 -0.857 2.185", "O 1.932 -1.316 0.832", "O 1.412 -0.987 -3.094", "O 0.739 -2.451 -1.110", "H -1.422 -1.262 0.478", "H -3.458 0.209 -1.104", "H -2.032 -0.699 -2.785", "H -1.238 3.431 -0.215", "H 1.838 1.174 -0.723", "H -0.128 1.764 -3.232", "H 1.574 -0.416 0.616", "H 0.157 1.512 4.205", "H 0.996 -0.062 3.984", "H -0.618 -0.025 4.737", "H 1.273 -2.078 -0.304", "H 1.509 -1.569 1.667", "H 1.084 -0.062 -2.914", "H 2.375 -0.911 -3.181", "H -0.219 -2.176 -0.907", "H 1.039 -1.889 -1.928"], "saddle 2": ["O -1.592 -1.523 -0.448", "Si -2.040 -0.151 -1.347", "Si -0.330 1.488 -0.936", "O -0.641 3.135 -0.941", "O 1.131 1.074 -0.188", "O 0.409 1.450 -2.517", "O -1.257 1.089 0.571", "O -0.739 1.365 1.971", "C -0.601 0.231 2.648", "C -0.041 0.466 4.023", "O -0.876 -0.876 2.203", "O 1.908 -1.310 0.820", "O 1.393 -1.004 -3.131", "O 0.747 -2.460 -1.131", "H -1.384 -1.290 0.490", "H -3.450 0.210 -1.031", "H -2.054 -0.673 -2.745", "H -1.171 3.440 -0.190", "H 1.900 1.221 -0.759", "H -0.165 1.736 -3.243", "H 1.598 -0.400 0.569", "H -0.011 1.531 4.283", "H 0.981 0.056 4.043", "H -0.647 -0.090 4.753", "H 1.279 -2.075 -0.329", "H 1.402 -1.535 1.617", "H 1.071 -0.079 -2.946", "H 2.355 -0.931 -3.235", "H -0.211 -2.191 -0.923", "H 1.035 -1.901 -1.955"], "the products' complex": ["O 2.661 2.250 1.058", "Si 1.485 2.290 2.209", "Si -0.815 0.946 0.536", "O -0.860 2.087 -0.631", "O -0.307 -0.502 -0.063", "O -2.301 0.711 1.140", "O 0.170 1.426 1.743", "O -1.795 -2.651 -0.444", "C -3.083 -2.529 -0.179", "C -3.879 -3.765 -0.473", "O -3.580 -1.494 0.266", "O 1.695 2.479 -1.538", "O 3.708 -0.112 0.429", "O 1.867 -0.257 -1.619", "H 3.105 1.369 0.881", "H 1.963 1.690 3.473", "H 1.116 3.710 2.370", "H 0.000 2.336 -1.050", "H 0.481 -0.505 -0.674", "H -2.797 -0.084 0.814", "H 2.169 2.590 -0.682", "H -3.457 -4.615 0.087", "H -4.931 -3.619 -0.204", "H -3.794 -4.004 -1.545", "H 2.005 3.189 -2.122", "H 1.865 0.708 -1.824", "H 3.103 -0.322 -0.321", "H 3.534 -0.794 1.096", "H -1.275 -1.806 -0.267", "H 1.946 -0.720 -2.467"]}, "run_times": ["search by a learned potential (OrbMol-v2) plus a model of solvation (30 atoms): 641 s on 32 vCPUs (AMD EPYC).", "convergence of saddles, with the descents to their ends, by B3LYP-D4 in C-PCM water, in PySCF, 4 runs (30 atoms): 603 to 1,628 s each on 16 vCPUs (AMD EPYC, Intel Xeon).", "relaxation of the lowest candidates by B3LYP-D4 in C-PCM water, in PySCF, 3 runs (30 atoms): 564 to 665 s each on 16 vCPUs (AMD EPYC).", "vibrations by B3LYP-D4 in C-PCM water, in PySCF, 5 runs (30 atoms): 627 to 912 s each on 32 vCPUs (AMD EPYC).", "def2-TZVPD single points in PySCF, in four functionals in SMD water, and in ωB97M-V also in C-PCM and a vacuum, 7 runs (30 atoms): 747 to 1,000 s each on 8 vCPUs (AMD EPYC, Intel Xeon).", "search by a learned potential (OrbMol-v2) plus a model of solvation, 3 runs (12 to 18 atoms): 32 to 634 s each on 16 vCPUs (AMD EPYC, Intel Xeon).", "relaxation of the lowest candidates by B3LYP-D4 in C-PCM water, in PySCF, 5 runs (8 to 18 atoms): 30 to 246 s each on 4 vCPUs (AMD EPYC).", "vibrations by B3LYP-D4 in C-PCM water, in PySCF, 3 runs (8 to 12 atoms): 50 to 258 s each on 4 vCPUs (AMD EPYC).", "vibrations by B3LYP-D4 in C-PCM water, in PySCF, 2 runs (13 to 18 atoms): 92 to 214 s each on 16 vCPUs (AMD EPYC).", "search by a learned potential (OrbMol-v2) plus a model of solvation, 2 runs (8 to 9 atoms): 22 to 279 s each on 4 vCPUs (AMD EPYC).", "def2-TZVPD single points in PySCF, in four functionals in SMD water, and in ωB97M-V also in C-PCM and a vacuum, 5 runs (8 to 18 atoms): 44 to 325 s each on 4 vCPUs (AMD EPYC)."]}